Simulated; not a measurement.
{"formula": "FeV2O4", "space_group": "Fd-3m", "property": "relaxed structure and ground state", "method": {"name": "r²SCAN", "program": "VASP 6.6.1", "in_general": "The crystal is relaxed with density functional theory in VASP, a plane-wave PAW code, using r²SCAN, a meta-GGA functional, with spin. DFT starts from a learned potential's guess (PET-MAD or PET-OMat) where that lies near the starting structure, and from the starting structure too where the guess goes far. A few collinear magnetic orders are tried wherever a moment survives, and the relaxation keeps the starting symmetry unless such an order lowers it. All this is at 0 K, for perfectly ordered crystals, without zero-point energy, spin–orbit coupling, a Hubbard U or long-range dispersion forces. VASP gives the energies, forces and stresses, and our own optimiser moves the atoms and the cell, with the stress corrected for the finite cutoff."}, "caution": "Some of these results are doubtful; see the notes after them.", "values": {"volume_Å3_per_atom": 10.5, "density_g_per_cm3": 5.01, "formation_energy_eV_per_atom": -2.326, "cohesive_energy_eV_per_atom": 5.92, "band_gap_eV": 0.37, "least_direct_gap_eV": 0.48, "magnetic_order": "antiferromagnetic", "net_spin_moment_μB_per_formula_unit": 0.0, "largest_atomic_spin_moment_μB": 3.52}, "structure": {"origin_choice": 2, "cell": {"a": 8.377}, "sites": [["Fe", "8a", 0.125, 0.125, 0.125], ["V", "16d", 0.5, 0.5, 0.5], ["O", "32e", 0.2566, 0.2566, 0.2566]], "relaxed_in": "r²SCAN", "starting_structure": "a measured one from the Crystallography Open Database", "before_relaxation": {"space_group": "Fd-3m", "origin_choice": 2, "cell": {"a": 8.453}, "sites": [["Fe", "8a", 0.125, 0.125, 0.125], ["V", "16d", 0.5, 0.5, 0.5], ["O", "32e", 0.261, 0.261, 0.261]]}}, "measured": ["Measured at an unlisted temperature: a = 8.453 Å (Reuter et al., Zeitschrift für anorganische und allgemeine Chemie, 1969; COD 9012329). The relaxed volume is 2.7% smaller. In the measured cell, the relaxed fractional coordinates put every atom within 0.07 Å of its measured place."], "notes_on_the_results": {"notes": ["Relaxed FeV₂O₄: space group Fd-3m, 14 atoms in the primitive cell, 10.50 Å³ per atom, 5.01 g/cm³", "Neighbours: Fe has 4 O at 1.91 Å [FeO₄ tetrahedron]. V has 6 O at 2.04 Å [VO₆ octahedron, angles 87 to 93°]. O has 1 Fe at 1.91 Å and 3 V at 2.04 Å. The shortest V–V distance is 2.96 Å, Fe–V 3.47 Å and Fe–Fe 3.63 Å.", "Formation energy: −2.326 eV per atom, from ferromagnetic bcc Fe (space group Im-3m), bcc V (space group Im-3m) and O₂ molecules.", "Magnetism: undecided, since the states that were compared may fill their orbitals differently. The results here are for the one that ends lowest, which is antiferromagnetic, with no net moment. Spins are opposed in 2/3 of the V–V pairs at 2.96 Å and in half of the Fe–V pairs at 3.47 Å. The spins form (100) layers 1.0 Å apart, two up and two down. The moments within atomic spheres, whose radii are about 0.4 of each atom's shortest bond and so grow with it, are Fe ±3.52, V ±1.63, O ±0.12 μB.", "This is the lowest state found from 20 collinear starts. On the structure to which parallel spins first relaxed, rougher runs with fewer k-points give the states these energies in meV per Fe or V atom, by the share of pairs that are opposed: Fe opposed to V (none of V–V at 2.98 Å, all of Fe–V at 3.49 Å and none of Fe–Fe at 3.64 Å), −193; this order (2/3 of V–V at 2.98 Å, half of Fe–V at 3.49 Å and all of Fe–Fe at 3.64 Å), −165; half of V–V at 2.98 Å, 3/4 of Fe–V at 3.49 Å and none of Fe–Fe at 3.64 Å, −162; parallel, 0. With each relaxed and with the full k-points, this state lies 146 meV per Fe or V atom below parallel spins. The order that is lowest in the list ends 5.7 meV per Fe or V atom above this one. The list leaves out further states, from −152 up.", "The starting symmetry leaves electrons in a partly filled degenerate level, which this order's lower symmetry splits. Parallel spins weren't found with it split alike, so the difference between the two isn't a coupling of spins alone, and isn't counted as one.", "This order strains the crystal by up to 1.0% and shifts atoms by up to 0.07 Å, which is averaged out in the structure above. Before that averaging, V has 6 O at 2.00 to 2.09 Å.", "Band gap (r²SCAN): 0.37 eV, indirect, from X to a point near k = (0.48, 0.48, 0.04). The least direct gap is 0.48 eV, at Γ. Here k is in the reciprocal axes of the conventional cell."]}, "run_times": {"this_calculation": ["VASP, r²SCAN single point, 26 runs (14 atoms): from 3.3 min (3×3×3 k-mesh, spin-polarised, light settings) to 43 min (4×4×4 k-mesh, spin-polarised, light settings) on 4 vCPUs, summing to 5.4 h.", "VASP, r²SCAN single point, 6 runs (spin-polarised): from 4.4 min (14 atoms, 5×5×5 k-mesh) to 22 min (28 atoms, 64 k-points, light settings) on 16 vCPUs, summing to 77 min.", "The learned potential PET-OMat, finite-difference Hessian to precondition DFT's relaxation, 8 runs (14 atoms): 7 to 10 s each on 4 vCPUs, summing to 65 s.", "VASP, r²SCAN relaxation, 8 runs (14 atoms, spin-polarised): from 11 min (7×7×7 k-mesh, 1 step) to 53 min (5×5×5 k-mesh, 5 steps) on 16 vCPUs, summing to 3.1 h.", "VASP, r²SCAN single point with band energies (14 atoms, 5×5×5 k-mesh, bands at 226 k-points, spin-polarised): 33 min on 16 vCPUs (Intel Xeon).", "Together these used 101 vCPU-hours."]}}